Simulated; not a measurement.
{"formula": "RbSnGeTe3", "space_group": "Cmcm", "property": "relaxed structure and formation energy", "method": {"name": "r²SCAN+rVV10", "program": "dft"}, "notes": ["A learned potential took the relaxation's first steps, and DFT finished it. No distortion of lower symmetry was looked for, except any that an order of spins or orbitals brings, so the crystal may be unstable against one.", "The values with spin–orbit coupling rest on a further run, with no atom moved. All the others leave it out.", "The hull is built from a list of measured and predicted phases of these elements, in the same method. Most of those were relaxed by a learned potential and then loosely by DFT, which in a few left the potential's cell as it was.", "The states at the Fermi level are averaged over about 0.1 eV.", "A label such as Te1 counts that element's sites, in the structure's order.", "Our list of phases has no other structure of this formula, so none was compared."], "values": {"formation_energy_eV_per_atom": -0.452, "energy_above_hull_meV_per_atom": 42, "cohesive_energy_eV_per_atom": 3.1, "band_gap_eV": 0.0, "states_at_fermi_level_per_eV_per_atom": 0.17, "unenhanced_sommerfeld_coefficient_mJ_per_K2_per_mol_of_atoms": 0.4, "density_g_per_cm3": 5.11, "volume_Å3_per_atom": 35.73, "magnetic_order": "none", "formation_energy_with_spin_orbit_eV_per_atom": -0.444, "band_gap_with_spin_orbit_eV": 0.0, "states_at_fermi_level_with_spin_orbit_per_eV_per_atom": 0.18, "dimensions_of_bonding": 3, "is_polar": false, "nearest_neighbours_Å": {"Ge–Te": 2.65, "Sn–Te": 3.09, "Rb–Te": 3.7}, "neighbours": {"Rb": "8 Te (2 at 3.70, 4 at 3.71 and 2 at 4.14 Å) and 3 Ge (1 at 4.02 and 2 at 4.14 Å) [1 more Te at 4.59 Å]", "Sn": "6 Te (2 at 3.09 and 4 at 3.25 Å) [SnTe₆ octahedron, angles 81 to 99°]", "Ge": "4 Te (2 at 2.65 and 2 at 2.76 Å) [GeTe₄ tetrahedron, angles 106 to 126°]", "Te1": "2 Ge at 2.76 Å (126° apart), 2 Sn at 3.09 Å and 2 Rb at 3.70 Å", "Te2": "1 Ge at 2.65 Å, 2 Sn at 3.25 Å and 3 Rb (2 at 3.71 and 1 at 4.14 Å)"}, "shortest_distances_of_other_pairs_Å": {"Sn–Ge": 3.87}, "lowest_mixture_of_other_formulas": [{"formula": "Rb2SnTe3", "space_group": "Cmce", "share_of_atoms": 0.5, "formation_energy_eV_per_atom": -0.848, "structure_is_by_analogy": true}, {"formula": "GeTe", "space_group": "R-3m", "share_of_atoms": 0.333, "formation_energy_eV_per_atom": -0.069, "structure_is_from": "Alexandria"}, {"formula": "SnTe", "space_group": "Fm-3m", "share_of_atoms": 0.167, "formation_energy_eV_per_atom": -0.283, "structure_is_from": "the Materials Project"}], "energy_above_that_mixture_meV_per_atom": 42}, "structure": {"cell": {"a": 4.918, "b": 14.697, "c": 11.864}, "sites": [["Rb", "4c", 0, 0.2533, 0.25], ["Sn", "4a", 0, 0, 0], ["Ge", "4c", 0, 0.5267, 0.25], ["Te", "4c", 0, 0.9412, 0.25], ["Te", "8f", 0, 0.3672, 0.5693]], "relaxed_in": "r²SCAN+rVV10", "before_relaxation": {"source": "a calculated one from the Open Quantum Materials Database", "space_group": "Cmcm", "cell": {"a": 4.895, "b": 15.7, "c": 12.087}, "sites": [["Rb", "4c", 0, 0.2516, 0.25], ["Sn", "4a", 0, 0, 0], ["Ge", "4c", 0, 0.5263, 0.25], ["Te", "4c", 0, 0.9404, 0.25], ["Te", "8f", 0, 0.3732, 0.5711]]}}, "notes_on_the_results": {"notes": ["Through its 6 Te, Sn shares edges with 2 Sn and 4 Ge, and corners with 2 Sn (Sn–Te–Sn 148°). Through its 4 Te, Ge shares edges with 4 Sn, and corners with 2 Ge (Ge–Te–Ge 126°). That count leaves out Rb.", "The formation energy is relative to bcc Rb, grey Sn, diamond Ge and trigonal Te.", "No moments survive from a start with parallel spins.", "Its electrons could fill whole bands, but these overlap the next by at least 1.49 eV."], "on_the_method": {"known_error": "On compounds with a large volume per atom in our tests, it missed measured formation enthalpies by 0.06 eV per atom and volumes by 1.7% on average. Its competing phases and elements may have used any of our builds. Put on one zero, their energies agreed within 0.13 meV per atom in nine of ten, but about one magnetic run in fifty ended in another state."}}, "run_times": {"relaxation_and_ground_state": ["The learned potential PET-MAD, first guess at the structure, which DFT may not use (12 atoms): 11 s on 4 vCPUs (AMD EPYC).", "r²SCAN+rVV10 single point, 2 runs (12 atoms): 25 s (24 k-points, spin-polarised) and 27 s (80 k-points, light settings) on 4 vCPUs (Intel Xeon).", "r²SCAN+rVV10 single point (12 atoms, 80 k-points, spin-polarised, light settings): 7 s on 16 vCPUs (AMD EPYC).", "r²SCAN+rVV10 relaxation, 2 runs (12 atoms): 24 s (96 k-points, 7 steps) and 26 s (240 k-points, 4 steps) on 16 vCPUs (Intel Xeon).", "r²SCAN+rVV10 single point with band energies (12 atoms, 120 k-points, bands at 140 k-points): 14 s on 16 vCPUs (AMD EPYC).", "r²SCAN+rVV10 single point with density of states (12 atoms, 48 k-points, 384-point k-mesh for the density of states): 23 s on 16 vCPUs (Intel Xeon).", "r²SCAN+rVV10+SOC single point with density of states (12 atoms, 48 k-points, 384-point k-mesh for the density of states): 43 s on 16 vCPUs (Intel Xeon).", "Together these used 41 vCPU-minutes."]}}